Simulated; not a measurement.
{"formula": "MgIn3Ga3", "space_group": "R-3", "property": "plasma frequency and Fermi velocity", "method": {"name": "r²SCAN", "program": "The DFT code and BoltzTraP2 26.3.1", "known_error": "In our tests on 28 metals, its plasma frequencies missed the measured ones by 13% in the median and were mostly too high, most of all in the magnets Fe and FeSn, at 1.7 and 2.6 times the measured."}, "notes": ["BoltzTraP2 interpolated the bands from 7526 irreducible k-points. The sums over the Fermi surface are at 300 K, without spin–orbit coupling. The plasma frequency is Drude's, unscreened. All electrons are taken to have one mean free path λ, which isn't calculated. Correlations that make electrons heavier are left out."], "caution": "Some of these results are doubtful; see the notes after them.", "structure": {"cell": {"a": 8.297, "c": 15.273}, "sites": [["Mg", "6c", 0, 0, 0.2435], ["In", "18f", 0.0362, 0.2412, 0.4139], ["Ga", "18f", 0.0541, 0.2255, 0.9162]], "relaxed_in": "r²SCAN", "starting_structure": "a calculated one from the Alexandria database"}, "values": {"plasma_frequency_eV": 7.31, "rms_fermi_velocity_1e5_m_per_s": 10.8, "resistivity_times_mean_free_path_1e-16_ohm_m2": 10.6, "lowest_plasma_frequency_eV": 6.5, "highest_plasma_frequency_eV": 7.68, "resistivity_times_mean_free_path_along_best_axis_1e-16_ohm_m2": 9.88, "resistivity_times_mean_free_path_along_worst_axis_1e-16_ohm_m2": 12.6}, "ground_state": {"method": "r²SCAN", "program": "dft", "energy_above_hull_meV_per_atom": 107, "magnetic_order": "none"}, "notes_on_the_results": {"notes": ["The plasma frequency is 7.68 eV in the ab plane and 6.50 along c, with a root mean square of 7.31. On their own k-mesh, these sums have 0.38 states per eV and atom at the Fermi level.", "The resistivity times λ is 9.88 × 10⁻¹⁶ Ω m² in the ab plane and 12.6 along c, with a harmonic mean of 10.6.", "These figures aren't quite converged: between the two densest k-meshes that were used, the lowest, the middle and the highest plasma frequency differ by 0.32, 0.19 and 0.19 eV, and their root mean square by 3%."]}, "run_times": {"this_property": ["r²SCAN single point with band energies, 15 runs (14 atoms, 162 k-points): from 9 s (bands at 56 k-points) to 91 s (bands at 1,881 k-points) on 16 vCPUs (AMD EPYC), summing to 12 min.", "BoltzTraP2, band interpolation and Boltzmann transport, 5 runs (14 atoms): from 8 s (7 bands, 56 irreducible k-points) to 76 s (9 bands, 2,940 irreducible k-points) on 4 vCPUs (AMD EPYC), summing to 2.3 min.", "BoltzTraP2, band interpolation and Boltzmann transport (14 atoms, 9 bands, 7,526 irreducible k-points): 4.7 min on 32 vCPUs (AMD EPYC).", "Together these used 5.7 vCPU-hours."]}}